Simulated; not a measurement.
{"formula": "K4Ti4OBr12", "space_group": "C2/m", "property": "a calculation that gave no result", "of": {"calculation": "magnetocrystalline anisotropy", "settings": {"functional": "r2SCAN", "self-consistent": false}}, "method": {"name": "magnetocrystalline anisotropy, for the crystal as relaxed in r²SCAN+U+rVV10 (U = 1.4 eV on Ti)", "program": "dft"}, "notes": ["The remaining notes are on the crystal's structure and ground state.", "The crystal's structure is within 0.1 Å of space group I4/m.", "In our tests on five chlorides and bromides, the gap in r²SCAN with a U was up to 1.5 eV too narrow.", "r²SCAN+U+rVV10 can choose the wrong magnetic order, or give one to a crystal that really has none.", "A U can give moments to a compound with one d electron that really has none, as it does the metal SrVO₃, and VO₂, whose ions really pair."], "structure": {"cell": {"a": 18.14, "b": 7.374, "c": 12.804, "beta": 135.04}, "sites": [["K", "4i", 0.1864, 0, 0.7736], ["K", "4i", 0.4151, 0, 0.6001], ["Ti", "4i", 0.0346, 0, 0.1906], ["Ti", "4i", 0.1563, 0, 0.1264], ["O", "2a", 0, 0, 0], ["Br", "4i", 0.0618, 0, 0.419], ["Br", "4i", 0.356, 0, 0.291], ["Br", "8j", 0.1165, 0.2456, 0.9397], ["Br", "8j", 0.1805, 0.2451, 0.2994]], "relaxed_in": "r²SCAN+U+rVV10 (U = 1.4 eV on Ti)", "starting_structure": "a guess, made by putting other elements into another crystal's structure, and relaxing or resizing it with learned potentials"}, "ground_state": {"method": "r²SCAN+U+rVV10", "program": "dft", "energy_above_hull_meV_per_atom": 0, "magnetic_order": "antiferromagnetic"}, "notes_on_the_results": {"notes": ["The anisotropy is not settled, since second variation couldn't be solved, and self-consistent runs alone aren't made for an order of so low a symmetry. The finest k-mesh has 18 points, with a smearing of 0.05 eV.", "The remaining notes are on the crystal's structure and ground state.", "Against the structure on which the magnetic orders were first compared, the lowest one's relaxation shifts atoms by up to 0.10 Å."]}, "run_times": {"this_calculation": ["r²SCAN single point with force-theorem magnetic anisotropy, stopped by an error (21 atoms, 18 k-points, spin-polarised): 59 s on 16 vCPUs (AMD EPYC).", "r²SCAN single point (21 atoms, 18 k-points, spin-polarised): 2.7 min on 4 vCPUs (Intel Xeon).", "pymatgen, Ewald sums of magnetic dipoles: 1 s on 4 vCPUs (Intel Xeon).", "Together these used 27 vCPU-minutes."]}}